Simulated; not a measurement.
{"fragment": "SiH3N(CH3)2", "formula": "SiC2H9N", "face": "tetragonal MoSi₂(110)", "about": "Part of a network of reactions for the thermal atomic layer deposition of MoSi2 on itself. The slab was cut from the crystal at rev-vdW-DF2's lattice (a = 3.215, c = 7.867 Å), and is 6.8 Å thick, with its lowest 50% of atoms held and Mo and Si outermost. In rev-vdW-DF2 its surface energy is 8% above that of the lowest face that was tried, (112), at chemical potentials midway between those of the film's equilibria with its two neighbouring solids. In rev-vdW-DF2's tests of this slab with Cl, CO and an adatom, a finer k-mesh than the energies' moved an energy of adsorption by up to 0.005 eV (0.2%), a wider cell (where the site was the same) by 0.007 eV (0.3%), and more held layers by 0.04 eV (2.1%), where the percentages are of those energies' mean size. The film is taken to be this form of the crystal, though it may grow in another, or be amorphous.", "method": "Plane-wave PAW DFT. rev-vdW-DF2 made the structures and vibrations, from starts that learned potentials proposed, and r²SCAN+rVV10, optB88-vdW and RPBE are single points on those structures. optB88-vdW is close kin to rev-vdW-DF2, so their agreement shows little, and RPBE has no dispersion, so it binds large fragments too weakly. A star marks what is adsorbed. Each fragment is alone in its cell on a clean face, where a film that grows is crowded and rough. Energies are electronic, with no zero-point energy unless they say so. The slab is Mo28Si56, with its lowest 42 atoms held, in a cell of 1.25 nm² by 25 Å, with a dipole correction. Its k-mesh is 2×2 shifted for structures and 3×3 for energies, which are extrapolated from a Gaussian smearing of 0.2 eV. Each energy had a search for lower electronic states. rev-vdW-DF2's also tested for a magnet, and the other methods have spin only where it found one. Free molecules and solids were relaxed in rev-vdW-DF2 too, in cells and meshes of their own, and each method has one cutoff for them and the slab. Atoms count as bonded within 1.22 times the sum of their covalent radii plus 0.1 Å, and hollows of different stacking aren't told apart. Wavenumbers are with the slab held still, so by the reduced mass the stretch of a bond to one of its atoms is too low, by up to about half where that atom is much the lighter.", "search": "The learned potential PET-MAD relaxed 112 starts, which were made by bringing the free molecule down onto the face, and as that could put its centre on the slab, 48 more that were docked. It then tried 64 changes to the lowest. Another learned potential relaxed 144 more starts. DFT relaxed 5 of the proposed structures.", "known_errors": ["Against 9 binding energies of H, O and small molecules on Ru, Rh and Ir, derived from measurements, the mean absolute error was 0.33 eV (29% of the mean size) in rev-vdW-DF2, 0.49 (43%) in r²SCAN+rVV10, 0.33 (29%) in optB88-vdW and 0.29 (25%) in RPBE. In rev-vdW-DF2, all of them were too strong. RPBE's error is mostly that of NH₃ and two alkanes, which it binds too weakly or not at all. In rev-vdW-DF2, 7 differences between them of over 0.2 eV (0.61 on average) were 25% off, and 100% had the right sign. So rev-vdW-DF2 missed our pass mark (0.2 eV and 25%, with differences under 50% off and 85% right in sign). Trends between faces are barely tested. No measured case had a halogen, a precursor or a large ligand, or was on Mo or a compound.", "A random 75 early fragments were searched again, about three times as hard and from another seed. In rev-vdW-DF2 that found a state over 0.1 eV lower (3% of a mean formation energy) in 6 of them, by at most 0.8 eV. The larger ones among them had had about 50 to 65 starts on PET-MAD, where later ones have 112."], "first_starts_that_became_something_else_on_PET-MAD": {"SiH2N(CH3)2* + H*": 8}, "adsorption_energy_eV": {"reaction": "SiH3N(CH3)2(g) → SiH3N(CH3)2*", "rev-vdW-DF2": -1.8, "r²SCAN+rVV10": -1.9, "optB88-vdW": -1.71, "RPBE": -0.54, "range": "1.36 eV, 91% of their mean size (0.19 eV without RPBE)", "signs": "agree"}, "formation_energy_eV": {"reaction": "2 CH4(g) + NH3(g) + SiH4(g) → SiH3N(CH3)2* + 3 H2(g)", "rev-vdW-DF2": -0.18, "r²SCAN+rVV10": -0.04, "optB88-vdW": -0.13, "RPBE": 1.59, "range": "1.77 eV, 365% of their mean size (0.14 eV without RPBE)", "signs": "differ, but only by RPBE's"}, "desorption": {"about": "Whole, by detailed balance with an ideal gas, assuming that every collision sticks with no barrier, on 15 sites a nm². It may react sooner. The adsorbate's atoms vibrate harmonically on a rigid slab, with imaginary modes and those under 50 cm⁻¹ raised to that, which understates the entropy of what is loosely bound.", "°C": [200, 300, 400], "rev-vdW-DF2_zero_point_change_on_adsorbing_eV": -0.0, "free_energy_of_adsorption_at_10_Pa_eV": {"rev-vdW-DF2": [-0.42, -0.14, 0.14], "r²SCAN+rVV10": [-0.52, -0.24, 0.04], "optB88-vdW": [-0.34, -0.05, 0.23]}, "log10_rate_constant_per_s": {"rev-vdW-DF2": [-0.5, 2.7, 5.0], "r²SCAN+rVV10": [-1.6, 1.8, 4.2], "optB88-vdW": [0.4, 3.5, 5.6], "range": [2.0, 1.7, 1.4]}, "unbound_at_this_structure_or_too_weakly_bound_for_a_rate_in": ["RPBE"]}, "in_rev-vdW-DF2": {"bonded": "N to 1 Si; Si to 1 Mo and 1 Si; H to 1 Mo", "bonds_to_the_slab_Å": {"N5–Si(s)": [2.03], "Si10–Mo(s)": [2.49], "Si10–Si(s)": [2.8], "H13–Mo(s)": [1.77]}, "own_bonds_Å": {"C1–N5": 1.48, "N5–C6": 1.48, "N5–Si10": 1.9, "Si10–H11": 1.5, "Si10–H12": 1.5, "Si10–H13": 1.89}, "bader_charge_e": -0.51, "bader_charges_e": {"C1": 0.28, "N5": -1.46, "C6": 0.27, "Si10": 1.97}, "work_function_eV": {"clean": 4.45, "with_it": 3.97}, "d_band_centre_of_the_bonded_atoms_when_clean_eV": -0.11, "largest_move_of_a_slab_atom_Å": 0.33, "wavenumbers_cm-1": "47 79 111 190 201 220 242 295 305 345 416 446 487 545 566 756 841 891 924 1008 1064 1109 1133 1200 1368 1395 1419 1424 1437 1445 1663 2080 2088 2892 2895 2961 2967 2971 2986", "poses_and_their_eV_above_it_on_the_structures_mesh": [["N to 1 Si; Si to 1 Mo and 1 Si; H to 1 Mo", 0.0], ["N to 1 Si; Si to 1 Mo and 1 Si; H to 1 Mo", 0.03], ["N to 1 Mo; Si to 1 Mo and 2 Si; H to 1 Mo", 0.12], ["N to 1 Mo; Si to 1 Mo and 2 Si; H to 1 Mo", 0.3]], "structure_Å": "C1 0.00 0.00 2.97; H2 0.95 -0.35 2.54; H3 0.15 0.14 4.06; H4 -0.78 -0.76 2.82; N5 -0.41 1.27 2.34; C6 -1.70 1.70 2.92; H7 -2.47 0.93 2.73; H8 -1.60 1.83 4.01; H9 -2.02 2.65 2.49; Si10 0.92 2.63 2.35; H11 0.25 3.62 3.25; H12 1.99 1.98 3.18; H13 2.00 3.93 1.50; Si(s) -0.37 1.21 0.31; Mo(s) 1.38 3.27 -0.02"}, "doubts": ["Some of these results are doubtful; see the notes after them."], "notes_on_the_results": {"doubts": ["In DFT 1 of its 5 starts didn't stay whole, and the lowest of those became SiH2N(CH3)2* + H*, so this minimum may be a high and short-lived one, whose energy is no guide to how strongly the face binds it."]}, "run_times": ["a search for a fragment's poses with the learned potential PET-MAD (97 atoms): 866 s on 16 vCPUs (AMD EPYC).", "relaxations with a learned potential, and not DFT (97 atoms): 38 s on one shared H100.", "rev-vdW-DF2 relaxation of a slab, 6 runs (84 to 97 atoms): 23 to 458 s each on 16 vCPUs (AMD EPYC, Intel Xeon).", "rev-vdW-DF2 single point on a slab, with a search for lower electronic states, 3 runs (84 to 97 atoms): 23 to 313 s each on 16 vCPUs (AMD EPYC).", "r²SCAN+rVV10 single point on a slab, with a search for lower electronic states, 2 runs (84 to 97 atoms): 89 to 116 s each on 16 vCPUs (AMD EPYC).", "optB88-vdW single point on a slab, with a search for lower electronic states, 2 runs (84 to 97 atoms): 34 to 50 s each on 16 vCPUs (AMD EPYC).", "RPBE single point on a slab, with a search for lower electronic states, 2 runs (84 to 97 atoms): 37 to 77 s each on 16 vCPUs (AMD EPYC).", "rev-vdW-DF2 force constants of an adsorbate by finite differences in the DFT code, 3 runs (97 atoms): 351 to 1,264 s each on 16 vCPUs (AMD EPYC, Intel Xeon)."]}